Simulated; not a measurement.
{"formula": "ZrO2", "space_group": "P2_1/c", "property": "the elastic constants, and the bulk, shear and Young's moduli", "method": {"name": "small strains, starting from the crystal as relaxed in rev-vdW-DF2", "program": "VASP 6.6.1", "run_in": "rev-vdW-DF2", "as_run": ["VASP strained the relaxed crystal, in rev-vdW-DF2."], "by_quantity": ["bulk modulus: rev-vdW-DF2, Hill's mean"], "in_general": "The cell is strained slightly along each independent direction, its atoms are relaxed, and the elastic constants are read from the stresses, in the ground state's own method and magnetic order. The moduli are Hill's means for a dense polycrystal at 0 K. They say how a perfect crystal gives at first, and nothing of when it yields or breaks. Our DFT code, VASP or ABINIT gives the forces and stresses, and our own scripts fit the constants to them. Outside our DFT code they also relax the atoms, and they correct VASP's stress for its cutoff."}, "notes": ["VASP strained the relaxed crystal, in rev-vdW-DF2."], "structure": {"cell": {"a": 5.15, "b": 5.244, "c": 5.319, "beta": 99.34}, "sites": [["Zr", "4e", 0.2231, 0.0423, 0.2905], ["O", "4e", 0.0522, 0.7418, 0.52], ["O", "4e", 0.4277, 0.1601, 0.6617]], "relaxed_in": "rev-vdW-DF2", "starting_structure": "a measured one from the Crystallography Open Database"}, "values": {"bulk_modulus_in_GPa": 168, "shear_modulus_in_GPa": 88, "Young's_modulus_in_GPa": 225}, "notes_on_the_results": {"notes": ["Elastic constants in GPa (atoms relaxed under strains of about 1%, x along a and y in the plane of a and b): C₁₁ = 292, C₁₂ = 163, C₁₃ = 75.8, C₂₂ = 391, C₂₃ = 144, C₃₃ = 220, C₄₄ = 84.7, C₅₅ = 84.4, C₆₆ = 127, C₁₅ = 49.1, C₂₅ = −3.6, C₃₅ = 17.2, C₄₆ = −9.3.", "A polycrystal, by Hill's mean: bulk modulus 168 GPa, shear modulus 88.3 GPa, Young's modulus 225 GPa, Poisson's ratio 0.28."]}, "run_times": {"this_calculation": ["The learned potential PET-OMat, finite-difference Hessian to precondition DFT's relaxation, 9 runs (12 atoms): 11 to 15 s each on 4 vCPUs (AMD EPYC), summing to 1.8 min.", "VASP, rev-vdW-DF2 relaxation in a fixed cell for the elastic constants, 9 runs (12 atoms, 126 k-points): from 2.4 min (3 steps) to 8.3 min (4 steps) on 16 vCPUs, summing to 46 min.", "Together these used 12 vCPU-hours."]}}